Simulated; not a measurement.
{"reaction": "TiCp2Cl2 + HF → TiCpFCl2 + CpH", "what": "Exchange of Cp in dichlorobis(cyclopentadienyl)titanium with HF, in the gas", "ligands": {"Cp": "cyclopentadienyl"}, "about": "Each species is calculated as one uncharged molecule in vacuum, in its lowest form found, whatever its form in a real solid, liquid or vapour. Molecules are chosen to fill series, and some have never been made.", "series": ["Exchange of Cp in MCp2Cl2 with HF, in the gas", "Exchange of Cp in TiCp2Cl2 with a co-reactant, in the gas"], "method": {"program": "The DFT code, in Gaussian basis sets, with all electrons and scalar relativity (X2C).", "structures": "Shapes, conformers and spins were searched with the learned potential OrbMol-v2. The lowest few of each spin were then relaxed in PBE0-D3(BJ), which also gave the harmonic vibrations. That used x2c-TZVPPall on C and H, and the energies' basis on other atoms.", "energies": "Single points on those structures, each with a search for lower electronic states, in x2c-TZVPPall (quadruple zeta from K on) with added diffuse functions, and with no counterpoise correction. Open shells are unrestricted, and so is a singlet where that lowers it. Each species has the spin that is lowest in ωB97M-V, which is the main method. ωB97M(2) is a double hybrid.", "CCSD(T)": "On restricted Hartree–Fock orbitals, in x2c-TZVPPall, plus MP2's change on going to x2c-QZVPPall with added diffuse functions. Hf to Hg instead have cc-pwCVTZ-PP and cc-pwCVQZ-PP, with core potentials. The valence is correlated, with any shells just under it, and the rest is frozen. It isn't extrapolated to a complete basis.", "thermal_terms": "An ideal gas at 1 bar, of rigid rotors with PBE0-D3(BJ)'s unscaled harmonic vibrations. The entropy of modes under about 100 cm⁻¹ is damped by Grimme's formula. Only one conformer counts, so entropies and free energies of floppy molecules are rough. All the methods share these terms, and the spin–orbit shift.", "charges_and_bond_orders": "Intrinsic charges and spin populations come from the DFT code's own form of intrinsic atomic orbitals, and bond orders are Wiberg–Mayer indices in similar orbitals.", "spin_orbit_coupling": "Only degenerate radicals' first-order lowering is counted, from their PBE0 orbitals, or for a free atom from the DFT code's built-in PBE atom."}, "check_against_measurements": "This reaction counts as unchecked, as the check had too few cases like it. On 30 measured exchange enthalpies (nearly all the mean, per ligand, of replacing all of a centre's halides, methyls or hydrides with HF or water), ωB97M-V is off by a mean of 5 kJ/mol (11%), and passes the marks that were set beforehand.", "check_of_the_search": "Of 139 random reactions that were searched again, with 2.5 times the effort and other random starts, 0 of 263 species and 2 of 32 saddles came out over 4 kJ/mol lower. The largest fall in a barrier was 41 kJ/mol (13%). The reaction enthalpies moved by a mean of 0.1 kJ/mol (0.04%). That leaves out 1 whose repeat hadn't ended.", "products_less_reactants": {"enthalpy_at_298_K_kJ_per_mol": {"ωB97M-V": -48.2, "PBE0-D3(BJ)": -43.8, "r²SCAN-D4": -62.4, "ωB97M(2)": -23.0, "CCSD(T)": -25.1}, "agreement": "The 5 values agree on its sign. They span 39 kJ/mol, or 82% of ωB97M-V's.", "its_parts_kJ_per_mol": {"ωB97M-V electronic energy": -45.1, "spin–orbit shift": 0.0, "PBE0-D3(BJ) zero-point energy": -0.4, "heating to 298 K": -2.7}, "PBE0-D3(BJ)_entropy_at_298_K_J_per_mol_K": 54, "ωB97M-V_Gibbs_energy_at_1_bar_kJ_per_mol": {"298 K": -64, "500 K": -75, "700 K": -85}, "D3(BJ)_dispersion's_part_of_PBE0's_value_kJ_per_mol": 23.9}, "barrier": {"path": "One step, in the reactant's spin, in which one molecule of the co-reactant binds to the centre, and passes a hydrogen to the leaving ligand's donor atom. No other mechanism was searched, and one may be faster. Any complex of the two reactants isn't calculated here. Where a Lewis acid meets a base such as NH3 or H2O, the barrier from their complex can be higher by 100 kJ/mol or more.", "search": "It's the lowest found in 24 tries with the learned potential OrbMol-v2, refined in PBE0-D3(BJ). Only the potential's own saddle, which lies close by, was followed downhill to both sides.", "check_against_measurements": "This kind of step is unchecked, as the check had no such case. A check on 9 measured activation energies (of β-hydride elimination from alkyls of B, Al and Ga, and of the decay of SiH4, Si2H6 and GeH4) missed its marks, as only 5 gave a saddle in PBE0. With ωB97M-V added for such saddles, 9 of the same cases give one, and ωB97M-V is off by a mean of 10 kJ/mol (6.3%), and most on Si2H6, whose saddle lies under its products. Its changes between like molecules are 83% off, and too few are clear for a verdict.", "from_the_separate_reactants_to_the_saddle_without_tunnelling": {"enthalpy_at_298_K_kJ_per_mol": {"ωB97M-V": 132.1, "PBE0-D3(BJ)": 120.7, "r²SCAN-D4": 95.4, "ωB97M(2)": 144.5, "CCSD(T)": 147.0}, "agreement": "The 5 values agree on its sign. They span 52 kJ/mol, or 39% of ωB97M-V's.", "its_parts_kJ_per_mol": {"ωB97M-V electronic energy": 144.3, "spin–orbit shift": 0.0, "PBE0-D3(BJ) zero-point energy": -8.2, "heating to 298 K": -4.0}, "PBE0-D3(BJ)_entropy_at_298_K_J_per_mol_K": -139, "ωB97M-V_Gibbs_energy_at_1_bar_kJ_per_mol": {"298 K": 173, "500 K": 203, "700 K": 232}, "D3(BJ)_dispersion's_part_of_PBE0's_value_kJ_per_mol": -3.8}, "saddle_in_PBE0-D3(BJ)": {"imaginary_wavenumber_cm⁻¹": 855, "breaking": [{"bond": "F–H", "length_Å": 1.223, "order": 0.32}, {"bond": "Ti–C", "length_Å": 3.691, "order": 0.07}], "forming": [{"bond": "C–H", "length_Å": 1.328, "order": 0.39}, {"bond": "Ti–F", "length_Å": 1.945, "order": 0.47}], "moving_hydrogen's_intrinsic_charge_e": 0.38, "centre's_intrinsic_charge_e": 1.31, "atoms_Å": "Ti 0.000 0.000 0.000; C -1.063 -0.819 -2.004; C -1.867 0.212 -1.512; C -2.356 -0.177 -0.245; C -1.879 -1.473 0.017; C -1.045 -1.859 -1.047; H -0.502 -0.801 -2.923; H -2.036 1.164 -1.985; H -2.975 0.423 0.402; H -2.103 -2.064 0.888; H -0.481 -2.775 -1.123; C 1.492 -0.412 3.351; C 0.146 0.078 3.391; C -0.628 -0.726 2.578; C 0.205 -1.800 2.082; C 1.473 -1.633 2.600; H 2.292 -0.092 4.004; H -0.177 0.983 3.884; H -1.695 -0.624 2.460; H -0.113 -2.659 1.514; H 2.333 -2.250 2.388; Cl 1.738 -0.553 -1.359; Cl -0.425 2.233 -0.040; F 1.494 0.655 1.059; H 1.634 0.235 2.199"}}, "rates": {"method": "Transition-state theory for this one path, with no tunnelling or recrossing, for a free precursor molecule in 100 Pa of the co-reactant. It's capped where the step or its reverse would outrun the collisions of hard spheres 5 Å across. Where the two bind by over about 90 kJ/mol, most of the precursor can be held as their complex, and reacts more slowly than this. It's the forward rate alone, in the high-pressure limit, so a small molecule at a reactor's pressure can be far slower, and a surface far faster. The rates aren't checked against measurements, and an error of 10 kJ/mol changes one 8-fold at 300 °C. The methods share their entropies, whose error can be tenfold too, and isn't in the spread.", "200 °C": {"log10_of_the_rate_per_s": {"ωB97M-V": -12.0, "PBE0-D3(BJ)": -10.7, "r²SCAN-D4": -7.9, "ωB97M(2)": -13.3, "CCSD(T)": -13.6}, "spread_across_methods_in_powers_of_ten": 5.7, "in_ωB97M-V": {"set_by": "the saddle", "ΔH_kJ_per_mol": 132, "log10_of_the_prefactor_of_exp(−ΔH/RT)_per_s": 2.6}}, "300 °C": {"log10_of_the_rate_per_s": {"ωB97M-V": -9.4, "PBE0-D3(BJ)": -8.4, "r²SCAN-D4": -6.1, "ωB97M(2)": -10.5, "CCSD(T)": -10.8}, "spread_across_methods_in_powers_of_ten": 4.7, "in_ωB97M-V": {"set_by": "the saddle", "ΔH_kJ_per_mol": 132, "log10_of_the_prefactor_of_exp(−ΔH/RT)_per_s": 2.6}}, "400 °C": {"log10_of_the_rate_per_s": {"ωB97M-V": -7.6, "PBE0-D3(BJ)": -6.7, "r²SCAN-D4": -4.7, "ωB97M(2)": -8.5, "CCSD(T)": -8.7}, "spread_across_methods_in_powers_of_ten": 4.0, "in_ωB97M-V": {"set_by": "the saddle", "ΔH_kJ_per_mol": 133, "log10_of_the_prefactor_of_exp(−ΔH/RT)_per_s": 2.7}}}, "species": [{"species": "TiCp2Cl2", "name": "dichlorobis(cyclopentadienyl)titanium", "formula": "C10H10Cl2Ti", "spin": "singlet", "starts_relaxed": {"by the learned potential": 32, "by DFT, until clearly higher": 1}, "in_PBE0-D3(BJ)": {"bonds_to_the_centre": [{"ligand": "Cp", "count": 2, "binds": "by 5 of its 5 possible donor atoms", "distances_Å": {"Ti–C": [2.354, 2.368, 2.379, 2.396, 2.403]}, "sum_of_those_bonds'_orders": 1.38, "ligand's_intrinsic_charge_e": -0.15}, {"ligand": "Cl", "count": 2, "distances_Å": {"Ti–Cl": 2.319}, "bond_order": 0.79, "relaxed_force_constant_N_per_m": 143, "ligand's_intrinsic_charge_e": -0.45}], "angles_degrees": {"Cl–Ti–Cl": [97], "Cl–Ti–Cp": [105, 107], "Cp–Ti–Cp": [131]}, "centre's_charge_e": {"intrinsic": 1.2, "Bader": 1.88}, "dipole_moment_D": 4.92, "highest_filled_level_eV": -6.71, "orbital_gap_eV": 4.3, "zero_point_energy_kJ_per_mol": 457.0, "entropy_at_298_K_J_per_mol_K": 453, "strongest_harmonic_infrared_bands_[cm⁻¹,km/mol]": [[248, 27], [384, 36], [408, 32], [422, 32], [844, 282]], "atoms_Å": "Ti 0.000 0.000 0.000; C -0.469 -0.637 -2.269; C -1.207 0.523 -2.002; C -2.151 0.219 -0.993; C -1.984 -1.125 -0.635; C -0.917 -1.653 -1.403; H 0.352 -0.717 -2.960; H -1.046 1.493 -2.441; H -2.842 0.915 -0.547; H -2.556 -1.659 0.106; H -0.532 -2.659 -1.358; C 1.423 -0.187 1.918; C 0.164 0.208 2.388; C -0.761 -0.807 2.076; C -0.048 -1.864 1.458; C 1.293 -1.474 1.348; H 2.321 0.408 1.931; H -0.072 1.157 2.837; H -1.816 -0.789 2.298; H -0.467 -2.797 1.118; H 2.081 -2.033 0.870; Cl 2.060 0.220 -1.041; Cl -0.360 2.263 0.356"}}, {"species": "HF", "name": "hydrogen fluoride", "formula": "HF", "smiles": "F", "spin": "singlet"}, {"species": "TiCpFCl2", "name": "dichloro(cyclopentadienyl)fluorotitanium", "formula": "C5H5Cl2FTi", "spin": "singlet", "starts_relaxed": {"by the learned potential": 24, "by DFT, until clearly higher": 2}, "in_PBE0-D3(BJ)": {"bonds_to_the_centre": [{"ligand": "Cp", "count": 1, "binds": "by 5 of its 5 possible donor atoms", "distances_Å": {"Ti–C": [2.338, 2.338, 2.345, 2.363, 2.364]}, "sum_of_those_bonds'_orders": 1.32, "ligand's_intrinsic_charge_e": -0.16}, {"ligand": "F", "count": 1, "distances_Å": {"Ti–F": 1.762}, "bond_order": 0.88, "relaxed_force_constant_N_per_m": 407, "ligand's_intrinsic_charge_e": -0.45}, {"ligand": "Cl", "count": 2, "distances_Å": {"Ti–Cl": 2.218}, "bond_order": 0.95, "relaxed_force_constant_N_per_m": 217, "ligand's_intrinsic_charge_e": -0.37}], "angles_degrees": {"Cl–Ti–Cl": [105], "Cl–Ti–Cp": [114], "Cl–Ti–F": [104], "Cp–Ti–F": [114]}, "centre's_charge_e": {"intrinsic": 1.35, "Bader": 2.09}, "dipole_moment_D": 4.22, "highest_filled_level_eV": -7.89, "orbital_gap_eV": 5.09, "zero_point_energy_kJ_per_mol": 237.7, "entropy_at_298_K_J_per_mol_K": 408, "strongest_harmonic_infrared_bands_[cm⁻¹,km/mol]": [[449, 123], [466, 95], [721, 136], [849, 152], [1049, 25]], "atoms_Å": "Ti 0.000 0.000 0.000; C 1.917 1.260 0.454; C 0.873 1.792 1.235; C -0.103 2.308 0.362; C 0.358 2.127 -0.966; C 1.601 1.482 -0.908; H 2.785 0.737 0.823; H 0.791 1.729 2.308; H -1.054 2.729 0.646; H -0.185 2.387 -1.860; H 2.189 1.155 -1.751; F -0.400 -0.635 1.594; Cl -1.939 -0.006 -1.077; Cl 1.180 -1.626 -0.940"}}, {"species": "CpH", "name": "cyclopentadiene", "formula": "C5H6", "smiles": "C1=CCC=C1", "spin": "singlet"}], "run_times": ["search over shapes, conformers and spins, with the learned potential OrbMol-v2, 4 runs (2 to 23 atoms): 10 to 117 s each on 4 vCPUs (AMD EPYC, Intel Xeon).", "PBE0-D3(BJ) relaxations and vibrations, in the DFT code (23 atoms): 226 s on 16 vCPUs (AMD EPYC).", "single points in four functionals, with PBE0's charges and bond orders, in the DFT code, 2 runs (23 to 25 atoms): 112 to 164 s each on 16 vCPUs (AMD EPYC).", "PBE0-D3(BJ) relaxations and vibrations, in the DFT code, 2 runs (2 to 11 atoms): 4 to 23 s each on 4 vCPUs (AMD EPYC).", "single points in four functionals, with PBE0's charges and bond orders, in the DFT code, 2 runs (2 to 11 atoms): 9 to 40 s each on 4 vCPUs (AMD EPYC).", "PBE0-D3(BJ) relaxations and vibrations, in the DFT code (14 atoms): 211 s on 8 vCPUs (AMD EPYC).", "single points in four functionals, with PBE0's charges and bond orders, in the DFT code (14 atoms): 110 s on 8 vCPUs (AMD EPYC).", "CCSD(T) in a triple-zeta basis, and MP2 in a quadruple-zeta one, in the DFT code (23 atoms): 41 s on one H200.", "CCSD(T) in a triple-zeta basis, and MP2 in a quadruple-zeta one, in the DFT code (2 atoms): 3 s on 4 vCPUs (AMD EPYC).", "CCSD(T) in a triple-zeta basis, and MP2 in a quadruple-zeta one, in the DFT code (14 atoms): 397 s on 16 vCPUs (AMD EPYC).", "CCSD(T) in a triple-zeta basis, and MP2 in a quadruple-zeta one, in the DFT code (11 atoms): 24 s on 8 vCPUs (AMD EPYC).", "search for the saddle point, with the learned potential OrbMol-v2 (25 atoms): 757 s on 4 vCPUs (AMD EPYC).", "PBE0-D3(BJ) saddle search and vibrations, in the DFT code (25 atoms): 224 s on 16 vCPUs (AMD EPYC).", "CCSD(T) in a triple-zeta basis, and MP2 in a quadruple-zeta one, in the DFT code (25 atoms): 69 s on one H100."]}